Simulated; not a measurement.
{"formula": "KInP2S7", "space_group": "C2", "property": "Bader charges", "method": {"name": "r²SCAN, with Bader's analysis of the density", "program": "our DFT code", "known_error": "In our tests on over 100 crystals, our DFT code's and VASP's mean charges of an element differed by 0.01 e in the median, and by about 0.3 e at most, in perchlorates, where our DFT code's match a calculation with all the electrons."}, "notes": ["Sites are numbered by element in the order of the structure's list, and are given only where an element's atoms differ by 0.05 e or more.", "A Bader charge is not an oxidation state: in a salt it's usually smaller, and in an alloy it also counts how the atoms share the space.", "Our own script averages the atoms' charges, and gives any maximum of the density on a bond between two like atoms of a non-metal or metalloid to those atoms.", "The remaining notes are on the crystal's structure and ground state.", "The gap in r²SCAN is typically 20 to 30% too narrow, by our tests."], "structure": {"cell": {"a": 8.796, "b": 10.097, "c": 6.415, "beta": 98.08}, "sites": [["K", "2a", 0, 0, 0], ["In", "2b", 0, 0.5846, 0.5], ["P", "4c", 0.2003, 0.2471, 0.586], ["S", "2b", 0, 0.1257, 0.5], ["S", "4c", 0.1493, 0.4095, 0.748], ["S", "4c", 0.1726, 0.6248, 0.2072], ["S", "4c", 0.197, 0.772, 0.6721]], "relaxed_in": "r²SCAN", "starting_structure": "a measured one from the Crystallography Open Database"}, "values": {"mean_charges_e": {"K": 0.89, "In": 1.47, "P": 1.61, "S": -0.8}, "charges_of_unlike_sites_e": {"S1": -0.63, "S2": -0.83, "S3": -0.81, "S4": -0.83}, "mean_basin_volumes_Å3": {"K": 24.2, "In": 15.3, "P": 10.3, "S": 31.4}}, "ground_state": {"method": "r²SCAN", "program": "our DFT code", "energy_above_hull_meV_per_atom": 0, "magnetic_order": "none"}, "run_times": {"this_property": ["Our DFT code, r²SCAN single point with Bader charges (11 atoms, 150 k-points): 27 s on 4 vCPUs (AMD EPYC)."]}}